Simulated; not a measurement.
{"material": "amorphous SiO₂/largely crystalline HfO₂ with an oxide layer of 75% Mg and 25% Sr", "family": "dipole layers between amorphous silica and largely crystalline hafnia", "design": {"dopant": "Sr", "codopant": "Mg", "share": 75}, "added_cations_1e14_per_cm2": {"Mg": 5.44, "Sr": 1.81}, "method": "Learned potentials made this structure. NEP89 quenched the two films, and PET-MAD relaxed them, and then, with every mass set to 25 u, melted the middle of the stack at 5000 K, held it at 3200 K for 4.5 ps, cooled it to 1400 K in 9 ps and then to 100 K, and relaxed it. r²SCAN at 500 eV (PAW, Γ point, dipole correction) then relaxed it for up to 12 steps, towards 0.12 eV/Å. Atoms tagged 0 stayed where the potentials put them, and those tagged 2 moved as one body. The undoped stacks' and crystalline oxides' values were calculated beforehand in the DFT code, with the same PAW files. A threshold shift is the vacuum step of a blank, which is the same stack with a layer of HfO₂, less this stack's.", "check_against_measurements": "This method missed its check: for six elements, differences between mean shifts were 0.32 V off, where 0.25 was allowed and predicting no change gives 0.44. That supports a large change's direction, and not its size. The other quantities are unchecked. Measured with Sr alone, in other stacks: the most negative of five caps of unknown dose (Kirsch et al., Applied Physics Letters, 2008), whose shifts were 0.25 to 0.6 V in size (Sivasubramani et al., VLSI Symposium 2007).", "limits": "There is no silicon channel, gate metal or fixed charge, and the layer was put at the interface by hand. The potentials have no explicit long-range electrostatics. PET-MAD's energies favour large dipoles more than r²SCAN's do, so it probably exaggerates differences between layers. The slab's free faces can set its gap. The melt's height is fixed by an assumed volume for each oxide, which the added thickness mostly repeats.", "note": "This is one small glass. Its step scatters from glass to glass by 0.6 to 1.2 V, depending on the layer, so only the mean of many is a prediction. A state's shares are as the DFT code divides it among the atoms, and another division would give other shares.", "zero_of_the_shifts": "The blank only adds HfO₂ to HfO₂, which should shift nothing, yet its vacuum step lies 0.26 ± 0.05 V from that of the stack with no layer, for an unknown cause. So the zero of these shifts is unsure by about that much, and those from the blank were mostly more negative than the measured ones.", "threshold_shift_of_all_cells_V": {"mean": -0.595, "standard_error": 0.08, "cells": 128, "mean_from_the_stack_with_no_layer": -0.33}, "r2SCAN": {"vacuum_step_hafnia_less_silica_eV": 0.006, "slab_gap_eV": 3.649, "highest_filled_state_shares": {"O": 0.95, "Si": 0.0, "Hf": 0.05, "Mg": 0.0, "Sr": 0.0}, "lowest_empty_state_shares": {"O": 0.59, "Si": 0.36, "Hf": 0.0, "Mg": 0.04, "Sr": 0.0}, "threshold_shift_V": -1.86, "largest_force_left_eV_per_angstrom": 0.071, "dopants": {"Mg": {"effective_coordination_number": 4.01, "oxygen_bond_angstrom": 2.003, "share_of_its_oxygens_on_Si": 0.62, "share_of_its_oxygens_on_Hf": 0.43}, "Sr": {"effective_coordination_number": 4.93, "oxygen_bond_angstrom": 2.476, "share_of_its_oxygens_on_Si": 0.0, "share_of_its_oxygens_on_Hf": 1.0}}, "Si_O_Si_bridges": 41, "oxygens_on_one_Si": 13, "O_O_bonds": 0}, "structure_from_the_learned_potentials": {"cell_angstrom": [10.5, 10.5, 28.0], "elements": "O O O O O O O O O O Si O O Si O Si O Si Si Si O O Si O Si Si O O O O O O O O O Si Si Si Si O O O O Si Si Si Si O O O O O O Si O Si Si Si O Si Si O O O Si O O O O O O O Hf O O Hf O O O Hf Hf O Hf O Hf Hf Hf Hf O Hf O O Hf O O O Hf Hf Hf O O O O O O O O O O O O Hf Hf O Hf Hf O O O Hf O O Hf O O O O O Hf O O O O O O Hf O O Hf O O O O Hf O Mg O Mg Sr O Mg O Sr Mg O O O O Mg Mg", "tags": "0000001010011001100101110011100000010111111100110101001010111010101111111112112222111122112121221122222111122212112212111111212121221221221122221111111111111111", "positions_angstrom": [[5.554, 1.892, 6.039], [6.562, 4.452, 5.531], [10.26, 9.547, 7.476], [0.335, 1.472, 8.595], [4.855, 10.169, 7.403], [3.696, 0.195, 5.063], [0.65, 5.566, 14.389], [0.95, 10.071, 5.15], [10.451, 6.573, 10.378], [6.982, 8.707, 7.504], [5.445, 3.518, 6.333], [1.883, 9.543, 12.311], [4.261, 1.111, 11.603], [2.313, 3.588, 5.967], [0.058, 5.784, 7.742], [3.508, 7.214, 9.364], [4.618, 3.654, 11.256], [0.138, 5.9, 6.127], [1.889, 1.726, 8.199], [2.909, 8.3, 12.131], [4.656, 7.613, 8.308], [2.078, 7.011, 8.586], [1.67, 4.666, 15.285], [8.116, 3.818, 9.377], [2.177, 0.62, 5.523], [10.296, 10.442, 8.805], [4.92, 7.172, 14.885], [0.989, 1.228, 11.187], [8.398, 2.029, 11.285], [8.821, 9.131, 5.446], [3.919, 3.954, 5.875], [5.776, 3.847, 7.923], [0.394, 7.495, 5.778], [2.238, 0.575, 7.131], [6.264, 9.827, 5.263], [8.45, 0.431, 11.09], [7.304, 8.705, 5.891], [3.538, 2.326, 10.932], [0.653, 6.48, 9.023], [10.495, 2.453, 13.305], [8.83, 0.093, 9.528], [6.241, 5.483, 9.983], [3.179, 8.27, 10.533], [4.995, 5.242, 10.979], [7.601, 5.665, 5.973], [6.919, 4.729, 8.727], [0.751, 2.637, 11.934], [4.453, 8.548, 12.68], [7.612, 5.646, 7.596], [3.731, 5.807, 10.129], [9.173, 5.46, 5.526], [9.707, 10.096, 11.884], [2.057, 3.175, 7.514], [10.387, 9.056, 5.934], [0.758, 9.605, 9.835], [5.102, 0.3, 5.919], [5.492, 7.366, 13.389], [5.566, 8.991, 8.269], [9.983, 7.575, 13.294], [0.762, 10.172, 11.368], [8.757, 3.575, 10.873], [7.103, 7.134, 5.436], [2.132, 7.078, 12.834], [1.957, 2.213, 5.1], [0.906, 7.155, 13.987], [1.336, 4.87, 5.617], [5.79, 9.417, 9.753], [7.005, 7.838, 13.345], [8.284, 4.682, 11.898], [10.436, 3.613, 10.899], [2.919, 1.964, 9.471], [7.254, 10.343, 11.98], [3.382, 0.798, 15.418], [10.268, 1.696, 17.226], [8.301, 7.038, 19.314], [1.35, 7.192, 21.405], [8.617, 2.663, 15.545], [1.417, 1.643, 19.221], [8.349, 5.826, 22.881], [10.1, 4.526, 22.51], [4.852, 1.942, 21.408], [4.852, 5.823, 22.877], [9.879, 5.928, 18.72], [8.238, 9.982, 18.343], [10.253, 1.386, 15.047], [6.53, 6.192, 18.573], [6.598, 9.775, 22.507], [6.602, 4.53, 22.508], [10.194, 7.027, 17.153], [6.646, 0.606, 18.81], [6.598, 8.303, 21.115], [2.96, 9.757, 16.915], [1.349, 1.941, 21.409], [1.354, 6.78, 19.137], [1.348, 8.632, 22.93], [8.348, 0.573, 22.884], [4.781, 8.648, 16.684], [10.178, 0.232, 18.667], [10.098, 9.777, 22.508], [3.101, 3.052, 21.123], [10.1, 3.053, 21.122], [8.347, 8.632, 22.927], [4.853, 3.383, 22.934], [0.012, 9.698, 16.965], [1.469, 9.579, 18.995], [8.862, 10.454, 14.624], [8.429, 1.844, 19.269], [4.846, 0.573, 22.88], [10.1, 8.302, 21.118], [3.1, 8.304, 21.118], [1.423, 7.997, 15.22], [8.349, 7.191, 21.402], [3.176, 5.836, 18.741], [7.961, 4.873, 17.939], [4.849, 7.191, 21.403], [3.101, 4.526, 22.51], [2.372, 3.072, 11.95], [1.35, 5.822, 22.878], [1.588, 0.617, 14.722], [8.505, 2.98, 17.491], [2.975, 3.887, 18.775], [5.029, 5.011, 17.574], [1.364, 8.259, 17.263], [4.794, 6.913, 19.371], [8.35, 3.384, 22.934], [6.44, 7.592, 17.193], [10.097, 5.774, 20.922], [5.098, 10.105, 15.357], [8.35, 1.94, 21.41], [4.456, 2.184, 14.495], [1.349, 3.38, 22.937], [3.092, 0.525, 20.923], [10.307, 4.025, 18.289], [3.1, 5.776, 20.923], [10.095, 0.524, 20.924], [3.129, 0.33, 18.763], [4.849, 8.631, 22.931], [6.597, 0.525, 20.923], [1.476, 3.093, 17.7], [4.794, 1.687, 19.351], [1.347, 0.572, 22.882], [6.601, 5.775, 20.92], [6.602, 3.054, 21.12], [3.098, 9.778, 22.508], [1.139, 3.171, 15.611], [9.469, 6.137, 12.057], [5.172, 5.993, 12.42], [5.383, 10.062, 11.433], [6.777, 1.41, 14.557], [3.213, 1.806, 17.187], [4.107, 5.768, 15.941], [1.999, 5.121, 16.828], [8.537, 8.564, 16.34], [4.726, 3.058, 17.934], [6.58, 2.085, 17.39], [3.128, 4.765, 14.581], [3.347, 7.246, 17.165], [5.072, 9.835, 18.362], [8.518, 9.09, 13.187], [3.803, 3.52, 13.338]]}, "structure_after_r2SCAN": {"cell_angstrom": [10.5, 10.5, 28.0], "elements": "O O O O O O O O O O Si O O Si O Si O Si Si Si O O Si O Si Si O O O O O O O O O Si Si Si Si O O O O Si Si Si Si O O O O O O Si O Si Si Si O Si Si O O O Si O O O O O O O Hf O O Hf O O O Hf Hf O Hf O Hf Hf Hf Hf O Hf O O Hf O O O Hf Hf Hf O O O O O O O O O O O O Hf Hf O Hf Hf O O O Hf O O Hf O O O O O Hf O O O O O O Hf O O Hf O O O O Hf O Mg O Mg Sr O Mg O Sr Mg O O O O Mg Mg", "tags": "0000001010011001100101110011100000010111111100110101001010111010101111111112112222111122112121221122222111122212112212111111212121221221221122221111111111111111", "positions_angstrom": [[5.554, 1.892, 6.039], [6.562, 4.452, 5.531], [10.26, 9.547, 7.476], [0.335, 1.472, 8.595], [4.855, 10.169, 7.403], [3.696, 0.195, 5.063], [0.808, 5.52, 14.372], [0.95, 10.071, 5.15], [10.163, 6.691, 10.319], [6.982, 8.707, 7.504], [5.445, 3.518, 6.333], [1.972, 9.523, 12.261], [4.273, 1.091, 11.597], [2.313, 3.588, 5.967], [0.058, 5.784, 7.742], [3.48, 7.191, 9.332], [4.677, 3.596, 11.112], [0.138, 5.9, 6.127], [1.889, 1.726, 8.199], [2.979, 8.261, 12.087], [4.656, 7.613, 8.308], [1.987, 7.031, 8.676], [1.899, 4.66, 15.207], [8.113, 3.824, 9.38], [2.177, 0.62, 5.523], [10.296, 10.442, 8.805], [5.317, 7.11, 14.732], [1.086, 1.23, 11.144], [8.446, 2.041, 11.268], [8.821, 9.131, 5.446], [3.919, 3.954, 5.875], [5.776, 3.847, 7.923], [0.394, 7.495, 5.778], [2.238, 0.575, 7.131], [6.264, 9.827, 5.263], [8.51, 0.448, 11.097], [7.304, 8.705, 5.891], [3.571, 2.292, 10.877], [0.526, 6.53, 9.058], [10.602, 2.406, 13.258], [8.839, 0.08, 9.532], [6.243, 5.533, 9.939], [3.266, 8.262, 10.499], [4.977, 5.193, 10.873], [7.601, 5.665, 5.973], [6.919, 4.729, 8.727], [0.821, 2.646, 11.882], [4.55, 8.472, 12.623], [7.612, 5.646, 7.596], [3.708, 5.752, 10.037], [9.173, 5.46, 5.526], [9.791, 10.12, 11.867], [2.057, 3.175, 7.514], [10.387, 9.056, 5.934], [0.794, 9.615, 9.807], [5.102, 0.3, 5.919], [5.66, 7.271, 13.173], [5.566, 8.991, 8.269], [10.012, 7.547, 13.32], [0.848, 10.178, 11.339], [8.806, 3.596, 10.865], [7.103, 7.134, 5.436], [2.152, 7.021, 12.68], [1.957, 2.213, 5.1], [0.98, 7.085, 13.894], [1.336, 4.87, 5.617], [5.82, 9.433, 9.744], [7.209, 7.62, 12.843], [8.284, 4.669, 11.894], [10.476, 3.592, 10.848], [2.967, 1.919, 9.421], [7.33, 10.353, 12.008], [3.637, 0.738, 15.287], [10.567, 1.652, 17.126], [8.616, 6.993, 19.171], [1.668, 7.124, 21.269], [8.924, 2.658, 15.467], [1.731, 1.587, 19.092], [8.668, 5.759, 22.745], [10.418, 4.459, 22.374], [5.17, 1.875, 21.272], [5.17, 5.756, 22.741], [10.199, 5.873, 18.606], [8.56, 9.935, 18.246], [10.495, 1.324, 14.998], [6.843, 6.158, 18.442], [6.916, 9.708, 22.371], [6.921, 4.463, 22.372], [10.513, 6.975, 17.04], [6.962, 0.563, 18.686], [6.916, 8.236, 20.979], [3.262, 9.706, 16.764], [1.667, 1.874, 21.273], [1.676, 6.732, 19.005], [1.667, 8.564, 22.794], [8.666, 0.506, 22.748], [5.089, 8.606, 16.539], [10.502, 0.179, 18.564], [10.416, 9.71, 22.372], [3.419, 2.985, 20.988], [10.418, 2.986, 20.986], [8.665, 8.565, 22.791], [5.171, 3.316, 22.798], [0.331, 9.671, 16.838], [1.788, 9.522, 18.861], [9.038, 10.422, 14.608], [8.726, 1.797, 19.144], [5.164, 0.506, 22.744], [10.418, 8.235, 20.982], [3.418, 8.237, 20.982], [1.62, 7.96, 15.06], [8.667, 7.124, 21.267], [3.487, 5.778, 18.604], [8.278, 4.84, 17.815], [5.167, 7.124, 21.267], [3.419, 4.459, 22.374], [2.44, 3.09, 11.884], [1.669, 5.755, 22.742], [1.845, 0.615, 14.59], [8.824, 2.956, 17.404], [3.303, 3.83, 18.638], [5.342, 4.964, 17.424], [1.672, 8.206, 17.115], [5.104, 6.867, 19.222], [8.669, 3.316, 22.798], [6.745, 7.556, 17.054], [10.415, 5.707, 20.786], [5.361, 10.038, 15.169], [8.668, 1.873, 21.274], [4.692, 2.184, 14.433], [1.667, 3.313, 22.802], [3.41, 0.458, 20.787], [10.616, 3.966, 18.198], [3.418, 5.708, 20.788], [10.414, 0.457, 20.789], [3.443, 0.274, 18.636], [5.167, 8.564, 22.795], [6.915, 0.458, 20.788], [1.786, 3.045, 17.583], [5.11, 1.634, 19.209], [1.665, 0.505, 22.746], [6.92, 5.708, 20.784], [6.921, 2.986, 20.985], [3.416, 9.711, 22.372], [1.428, 3.136, 15.502], [8.912, 6.444, 12.046], [5.175, 5.908, 12.318], [5.456, 10.079, 11.438], [7.022, 1.456, 14.575], [3.497, 1.74, 17.057], [4.432, 5.72, 15.788], [2.264, 5.083, 16.749], [8.86, 8.499, 16.297], [5.034, 3.004, 17.786], [6.89, 2.03, 17.247], [3.336, 4.788, 14.46], [3.657, 7.195, 16.987], [5.391, 9.804, 18.192], [8.625, 9.125, 13.169], [3.94, 3.456, 13.264]]}, "run_times": ["melt and quench of 2 cells with the learned potential PET-MAD, 64 runs (160 atoms): 2,382 to 5,599 s each on 4 vCPUs (AMD EPYC, Intel Xeon).", "r²SCAN relaxation, 128 runs (160 atoms): 110 to 929 s each on 16 vCPUs (AMD EPYC, Intel Xeon).", "HSE06 single point, 4 runs (160 atoms): 426 to 671 s each on 16 vCPUs (AMD EPYC)."]}